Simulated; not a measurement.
{"formula": "CoPdPt2O6", "space_group": "Cmmm", "property": "infrared spectrum", "method": {"name": "r²SCAN+U (U = 2.3 eV on Co), from the harmonic vibrations at Γ and the Born charges, with those charges from Berry phases, and with the electronic permittivity in HSE06", "program": "dft", "known_error": "In our tests of r²SCAN on 200 measured infrared and Raman lines of 41 crystals, half of the frequencies were within 1.6% and nine in ten within 7%, soft ones worst, but no intensity was compared with a measurement; none of those tests was on a magnet."}, "notes": ["In our tests HSE06's electronic permittivity was 5% below the measured one in MnO, and 7 to 25% below PBEsol+U's in four oxides.", "By symmetry, the optical modes are 3Ag + 3B1g + B2g + 2B3g, seen in Raman spectra alone; 4B1u + 6B2u + 6B3u, seen in infrared spectra alone; and 2Au, seen in neither.", "Only a few kinds of bond are examined in naming a mode's motion, so it may also stretch others.", "The lines are at their harmonic, transverse frequencies. Stability away from Γ wasn't calculated. Intensities are areas, averaged over directions and for a mole of the formula as it's written. A relative one has the largest as 100, and is null where symmetry forbids the line. Brackets give the direction of the field that is absorbed. Only the main shares of the kinetic energy are given.", "The values leave out spin–orbit coupling.", "The remaining notes are on the crystal's structure and ground state.", "In our tests on oxides, the gap in r²SCAN with a U missed measured ones by 0.5 eV on average, and was about as often too wide as too narrow.", "r²SCAN+U can choose the wrong magnetic order, or give one to a crystal that really has none."], "structure": {"cell": {"a": 7.051, "b": 9.942, "c": 3.17}, "sites": [["Co", "2a", 0, 0, 0], ["Pd", "2b", 0.5, 0, 0], ["Pt", "4f", 0.25, 0.25, 0.5], ["O", "4j", 0, 0.1483, 0.5], ["O", "8p", 0.2131, 0.3721, 0]], "relaxed_in": "r²SCAN+U (U = 2.3 eV on Co)", "starting_structure": "a calculated one from the Open Quantum Materials Database"}, "values": {"infrared_active_lines": 16, "strongest_line_cm-1": 617, "its_intensity_km_per_mol": 1471, "total_intensity_km_per_mol": 3789, "highest_polar_longitudinal_frequency_cm-1": 735, "lines": [{"frequency_cm-1": 106, "symmetry": "B3u (∥ a)", "relative_intensity": 4, "raman_active": false, "kinetic_energy": "Co 81%, Pt 17%"}, {"frequency_cm-1": 130, "symmetry": "Au", "relative_intensity": null, "raman_active": false, "kinetic_energy": "Pt 91%"}, {"frequency_cm-1": 146, "symmetry": "B2u (∥ b)", "relative_intensity": 6, "raman_active": false, "kinetic_energy": "Pt 46%, Co 35%, Pd 15%"}, {"frequency_cm-1": 158, "symmetry": "B1u (∥ c)", "relative_intensity": 5, "raman_active": false, "kinetic_energy": "Pd 70%, Co 22%"}, {"frequency_cm-1": 167, "symmetry": "B3u (∥ a)", "relative_intensity": 0, "raman_active": false, "kinetic_energy": "Pt 77%"}, {"frequency_cm-1": 180, "symmetry": "B1u (∥ c)", "relative_intensity": 0, "raman_active": false, "kinetic_energy": "Co 62%, Pt 24%"}, {"frequency_cm-1": 220, "symmetry": "B2u (∥ b)", "relative_intensity": 3, "raman_active": false, "kinetic_energy": "Co 52%, Pt 42%"}, {"frequency_cm-1": 234, "symmetry": "B3u (∥ a)", "relative_intensity": 0, "raman_active": false, "kinetic_energy": "Pd 61%, Pt 28%"}, {"frequency_cm-1": 275, "symmetry": "B2u (∥ b)", "relative_intensity": 3, "raman_active": false, "kinetic_energy": "Pd 63%, Pt 32%"}, {"frequency_cm-1": 299, "symmetry": "B1g", "relative_intensity": null, "raman_active": true, "kinetic_energy": "O 100%"}, {"frequency_cm-1": 325, "symmetry": "B3g", "relative_intensity": null, "raman_active": true, "kinetic_energy": "O 100%"}, {"frequency_cm-1": 369, "symmetry": "Ag", "relative_intensity": null, "raman_active": true, "kinetic_energy": "O 100%"}, {"frequency_cm-1": 434, "symmetry": "B2u (∥ b)", "relative_intensity": 1, "raman_active": false, "kinetic_energy": "O 97%"}, {"frequency_cm-1": 441, "symmetry": "B1u (∥ c)", "relative_intensity": 10, "raman_active": false, "kinetic_energy": "O 91%"}, {"frequency_cm-1": 491, "symmetry": "Ag", "relative_intensity": null, "raman_active": true, "kinetic_energy": "O 100%"}, {"frequency_cm-1": 521, "symmetry": "B3u (∥ a)", "relative_intensity": 9, "raman_active": false, "kinetic_energy": "O 81%"}, {"frequency_cm-1": 541, "symmetry": "B2u (∥ b)", "relative_intensity": 17, "raman_active": false, "kinetic_energy": "O 85%"}, {"frequency_cm-1": 559, "symmetry": "B3g", "relative_intensity": null, "raman_active": true, "kinetic_energy": "O 100%", "motion": "stretches Pt–O"}, {"frequency_cm-1": 569, "symmetry": "B2g", "relative_intensity": null, "raman_active": true, "kinetic_energy": "O 100%", "motion": "stretches Pt–O"}, {"frequency_cm-1": 606, "symmetry": "Au", "relative_intensity": null, "raman_active": false, "kinetic_energy": "O 91%", "motion": "stretches Pt–O"}, {"frequency_cm-1": 617, "symmetry": "B1u (∥ c)", "relative_intensity": 100, "raman_active": false, "kinetic_energy": "O 90%", "motion": "stretches Pt–O"}, {"frequency_cm-1": 632, "symmetry": "B3u (∥ a)", "relative_intensity": 61, "raman_active": false, "kinetic_energy": "O 95%", "motion": "stretches Pt–O"}, {"frequency_cm-1": 635, "symmetry": "B1g", "relative_intensity": null, "raman_active": true, "kinetic_energy": "O 100%", "motion": "stretches Pt–O"}, {"frequency_cm-1": 689, "symmetry": "B1g", "relative_intensity": null, "raman_active": true, "kinetic_energy": "O 100%", "motion": "stretches Pd–O and Pt–O"}, {"frequency_cm-1": 699, "symmetry": "B2u (∥ b)", "relative_intensity": 30, "raman_active": false, "kinetic_energy": "O 91%", "motion": "stretches Pd–O and Pt–O"}, {"frequency_cm-1": 722, "symmetry": "Ag", "relative_intensity": null, "raman_active": true, "kinetic_energy": "O 100%", "motion": "stretches Pd–O and Pt–O"}, {"frequency_cm-1": 728, "symmetry": "B3u (∥ a)", "relative_intensity": 7, "raman_active": false, "kinetic_energy": "O 90%", "motion": "stretches Pd–O and Pt–O"}]}, "ground_state": {"method": "r²SCAN+U", "program": "dft", "energy_above_hull_meV_per_atom": 0, "magnetic_order": "antiferromagnetic"}, "notes_on_the_results": {"notes": ["The Born charges, as means over directions and each element's atoms, are 2.32 for Co, 1.06 for Pd, 2.74 for Pt and −1.48 for O. A line's dipole needn't follow from the mean Born charges, since their principal values run from 1.89 to 3.10 for Co, from −0.76 to 2.14 for Pd, from 0.25 to 4.86 for Pt and from −2.65 to −0.38 for O."]}, "run_times": {"this_property": ["r²SCAN+U finite-difference Γ-point phonons with their ground state (20 atoms, 5×5×5 k-mesh, spin-polarised): 5.8 min on 16 vCPUs (AMD EPYC).", "r²SCAN+U single point with Berry-phase polarisation, 14 runs (20 atoms, 6×6×6 k-mesh, spin-polarised): 13 to 85 s each on 16 vCPUs, summing to 10 min.", "HSE06 single point (20 atoms, 45 k-points, spin-polarised): 3.8 min on 16 vCPUs (Intel Xeon).", "HSE06 DFPT permittivity and Born charges with their ground state (20 atoms, 45 k-points, further k-points of its own for the field's response, spin-polarised): 7.2 min on 32 vCPUs (AMD EPYC).", "Together these used 9.2 vCPU-hours."]}}